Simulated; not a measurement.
{"formula": "Ti3InCN", "space_group": "P-3m1", "property": "orbital make-up of the electronic states", "method": {"name": "r²SCAN, with Löwdin's projections of the states", "program": "our DFT code", "known_error": "In our tests on 61 crystals, our DFT code and VASP agreed within 0.05 eV on a centre and 1 point on a share nine times in ten, but another choice of orbitals often changes a share by 10 to 60% of itself, and typically moves a centre by 0.1 eV, or by 0.3 for an early metal's d and 0.7 for a metal's p."}, "notes": ["Our DFT code projects the states on free atoms' orbitals, made orthogonal by Löwdin's method, and our own script averages over energy, so counts and shares are approximate.", "A shell's centre is the mean energy of the middle 80% of its filled states, over all its element's atoms, and its marks are the means around their 10% and 90% points. Its count includes its share of the bonds, so a formally empty shell has one too.", "What a shell has below the lowest energy that is counted, as in the 2s bands of N, O and F, is left out, so its count can be short.", "Energies are from the Fermi level, and states are counted down to −12 eV, or −17 for In 5s. A shell may have gaps between its marks, so its centre is a mean and needn't be a level. Weight in a distant band can pull a mark far out, and the centre too.", "Densities of states are of both spins, and are converged to about 5%, except beside narrow peaks and in dips. Those at the Fermi level are averaged over about 0.1 eV, so beside a steep edge they take in its tail.", "The rest of the states lies in shells that aren't named, such as most elements' outer s, or in no orbital, as between the atoms. Most metals' empty p shells aren't projected on, so their neighbours' counts and shares take in part of that weight.", "These states are calculated without spin–orbit coupling, which would split In 5p."], "structure": {"cell": {"a": 3.094, "c": 18.877}, "sites": [["Ti", "1a", 0, 0, 0], ["Ti", "1b", 0, 0, 0.5], ["Ti", "2d", "1/3", "2/3", 0.1198], ["Ti", "2d", "1/3", "2/3", 0.3761], ["In", "2c", 0, 0, 0.2471], ["C", "2d", "1/3", "2/3", 0.5685], ["N", "2d", "1/3", "2/3", 0.9345]], "relaxed_in": "r²SCAN", "starting_structure": "a calculated one from the Open Quantum Materials Database"}, "values": {"filled_shells": {"Ti 3d": {"electrons_per_atom": 2.7, "centre_eV": -2.85, "lower_mark_eV": -6.7, "upper_mark_eV": -0.5}, "In 5s": {"electrons_per_atom": 1.1, "centre_eV": -5.79, "lower_mark_eV": -9.0, "upper_mark_eV": -2.1}, "In 5p": {"electrons_per_atom": 2.3, "centre_eV": -3.14, "lower_mark_eV": -7.4, "upper_mark_eV": -1.1}, "C 2p": {"electrons_per_atom": 3.4, "centre_eV": -3.45, "lower_mark_eV": -5.0, "upper_mark_eV": -2.2}, "N 2p": {"electrons_per_atom": 4.2, "centre_eV": -5.69, "lower_mark_eV": -7.1, "upper_mark_eV": -4.7}}, "states_at_the_fermi_level_per_eV_per_atom": 0.43, "mean_states_per_eV_per_atom_in_ranges_from_the_fermi_level": {"−1.5 to 0 eV": 0.37, "−0.3 to 0 eV": 0.32, "0 to 0.3 eV": 0.44, "0 to 1.5 eV": 0.62}, "shares_at_the_fermi_level_percent": {"Ti 3d": 87, "In 5p": 5, "N 2p": 3, "C 2p": 1, "In 5s": 1, "the rest": 3}, "states_at_the_fermi_level_per_eV_per_atom_of_its_element": {"Ti 3d": 0.74, "In 5s": 0.015, "In 5p": 0.12, "C 2p": 0.029, "N 2p": 0.082}}, "ground_state": {"method": "r²SCAN", "program": "our DFT code", "energy_above_hull_meV_per_atom": 14, "magnetic_order": "none"}, "notes_on_the_results": {"notes": ["Within 1.5 eV of the Fermi level the density of states, per eV and atom and averaged over about 0.1 eV, is highest (0.88) at the upper end of that range. Within 1.5 eV of the Fermi level it is lowest (0.27) at −0.25 eV."]}, "run_times": {"this_property": ["Our DFT code, r²SCAN single point with density of states (12 atoms, 507 k-points, 2,304-point k-mesh for the density of states): 17 s on 16 vCPUs (AMD EPYC)."]}}